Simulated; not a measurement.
{"formula": "BiScO3", "space_group": "R3c", "property": "Seebeck coefficient against doping and temperature", "of": {"carriers": "holes"}, "method": {"name": "Boltzmann equation at a constant relaxation time, on r²SCAN's bands with spin–orbit coupling", "program": "The DFT code and BoltzTraP2 26.3.1", "known_error": "In our only tests with gaps over 1 eV in r²SCAN, on three oxides and TiCoSb, whose gaps reach 2.2 eV, it fell short of all 14 measured coefficients, typically by a third."}, "notes": ["BoltzTraP2 interpolated the bands from 259 k-points that symmetry leaves distinct, and misses further points near the edges by about 1 meV.", "Each mass is that of one parabolic band with as many holes and the same conductivity or Seebeck coefficient.", "The values without an axis are for grains of all orientations side by side.", "While one sign of carrier conducts, the coefficient depends on how the relaxation time changes with energy, and not on its length. The second set of values has scattering in proportion to the density of states, which in doped crystals missed measurements by more, nearly always falling short, and sometimes had the wrong sign.", "Doping only moves the Fermi level in the static crystal's bands, which is crude at 10²¹ per cm³. Phonon drag and polarons are left out, and whether the crystal can be so doped or so heated isn't calculated.", "The remaining notes are on the crystal's structure and ground state.", "With spin–orbit coupling a gap in r²SCAN is usually too narrow, so it needn't be nearer the real one than the gap without."], "caution": "Some of these results are doubtful; see the notes after them.", "structure": {"cell": {"a": 5.756, "c": 14.423}, "sites": [["Bi", "6a", 0, 0, 0], ["Sc", "6a", 0, 0, 0.2148], ["O", "18b", 0.1013, 0.359, 0.2772]], "relaxed_in": "r²SCAN", "starting_structure": "a calculated one from the Materials Project"}, "values": {"net_doping_per_cm3": [1e+18, 1e+19, 1e+20, 1e+21], "seebeck_coefficient_microvolt_per_K": {"300 K": [821, 622, 424, 229], "600 K": [869, 671, 472, 273], "900 K": [887, 688, 490, 290]}, "seebeck_coefficient_with_scattering_by_density_of_states_microvolt_per_K": {"300 K": [781, 583, 388, 214], "600 K": [895, 697, 499, 304], "900 K": [920, 721, 523, 324]}, "seebeck_coefficient_by_axis_microvolt_per_K": {"a": {"300 K": [833, 635, 436, 240], "600 K": [876, 677, 479, 279], "900 K": [890, 692, 493, 293]}, "c": {"300 K": [797, 598, 400, 206], "600 K": [854, 656, 458, 259], "900 K": [879, 680, 482, 282]}}, "conductivity_over_relaxation_time_1e18_per_ohm_m_s": {"300 K": [0.007, 0.07, 0.7, 6.7], "600 K": [0.0059, 0.059, 0.59, 5.8], "900 K": [0.0053, 0.053, 0.53, 5.2]}, "conductivity_over_relaxation_time_by_axis_1e18_per_ohm_m_s": {"a": {"300 K": [0.0069, 0.069, 0.69, 6.8], "600 K": [0.0063, 0.063, 0.63, 6.2], "900 K": [0.0058, 0.058, 0.58, 5.7]}, "c": {"300 K": [0.0072, 0.072, 0.71, 6.5], "600 K": [0.0051, 0.051, 0.51, 4.9], "900 K": [0.0044, 0.044, 0.44, 4.3]}}, "fermi_level_below_the_valence_band_top_eV": {"300 K": [-0.18, -0.12, -0.06, 0.0], "600 K": [-0.42, -0.3, -0.18, -0.06], "900 K": [-0.66, -0.48, -0.3, -0.12]}, "conductivity_mass_in_electron_masses": {"300 K": [4.0, 4.0, 4.0, 4.2], "600 K": [4.8, 4.8, 4.8, 4.9], "900 K": [5.3, 5.3, 5.3, 5.4]}, "seebeck_mass_in_electron_masses": {"300 K": [13, 13, 13, 12], "600 K": [9.2, 9.2, 9.2, 8.8], "900 K": [7.0, 7.0, 7.0, 6.8]}, "highest_power_factor_over_relaxation_time_1e10_W_per_m_K2_s": {"300 K": 35, "600 K": 43, "900 K": 44}, "doping_at_that_power_factor_per_cm3": {"300 K": 1e+21, "600 K": 1e+21, "900 K": 1e+21}, "seebeck_coefficient_at_that_power_factor_microvolt_per_K": {"300 K": 229, "600 K": 273, "900 K": 290}, "gap_of_these_bands_eV": 3.13}, "ground_state": {"method": "r²SCAN", "program": "dft", "energy_above_hull_meV_per_atom": 27, "magnetic_order": "none"}, "notes_on_the_results": {"notes": ["The bands have a gap of 3.13 eV, against a gap of 3.60 eV without spin–orbit coupling.", "Within 0.3 eV of their top, the valence bands have maxima at a point near k = (0, 0.21, 1.36) (6 valleys), at a point near k = (0.18, 0.17, 0.01) (one valley, in one spin–orbit branch, 0.01 eV lower), at the zone-boundary point k = (0, 0, 1.5) (one valley, 0.03 eV lower) and at a point near k = (0.18, 0.17, 0.01) (one valley, in one spin–orbit branch, 0.04 eV lower). Here k is in the reciprocal axes of the conventional cell. Valleys with a barrier of under 15 meV between them count as one. Where the coupling parts the spins, a valley that is named for a point may lie beside it.", "The highest power factor is sought among the dopings of 10¹⁷ to 10²¹ per cm³ that give the coefficient the carriers' own sign, and leave the Fermi level within 0.5 eV of the gap. At 300, 600 and 900 K it is still rising at one of those limits.", "The remaining notes are on the crystal's structure and ground state.", "Without spin–orbit coupling, a wide gap in r²SCAN of an oxide of Bi is typically within about 10% of the measured edge of absorption."]}, "run_times": {"this_property": ["r²SCAN+SOC single point with band energies, 3 runs (10 atoms, 4×4×4 k-mesh): from 9 s (bands at 22 k-points) to 43 s (bands at 233 k-points) on 16 vCPUs (AMD EPYC), summing to 63 s.", "BoltzTraP2, band interpolation and Boltzmann transport (10 atoms, 18 bands, 259 irreducible k-points): 9 s on 4 vCPUs (Intel Xeon).", "BoltzTraP2, band interpolation and search for valleys (10 atoms, 18 bands, 259 irreducible k-points): 3 s on 4 vCPUs (Intel Xeon).", "Together these used 18 vCPU-minutes."]}}